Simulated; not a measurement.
{"material": "amorphous Si₅₀Ba₃₃Ti₁₇ oxide", "family": "silicate glasses and oxynitrides", "design": {"base": "Si", "second": "Ba", "second_percent": 33, "third": "Ti", "third_percent": 17, "fourth": null, "fourth_percent": 0, "nitrogen": 0}, "nominal_atomic_percent": {"Ba": 12.36, "O": 62.55, "Si": 18.73, "Ti": 6.37}, "method": "One cell of this glass, which learned potentials quenched from the melt and DFT then relaxed. One cell's values scatter about the glass's. Springs kept the hot anions from pairing. So fast a quench leaves more disorder than a real glass has, and the composition may really crystallise or unmix. VASP then calculated the cells in r²SCAN+rVV10 at one k-point, without spin. A cell counts as relaxed if no force is over 0.15 eV/Å. A learned potential proposes how the ions follow a strain or a field, and directions in which it slides are pinned. That can leave one cell's modulus a fifth too high. The moduli are Voigt's averages, an upper bound. Neighbours are counted within 1.32 times the cation's usual distance to its three nearest anions, and their means are over the cations. The mean bond length averages each kind of bond's median. The formation energy is from the elements' crystals and molecules, whose runs had their own cutoff and k-meshes, with no correction. The electrons' responses are plain r²SCAN's. The spectrum is of independent electrons on a finer mesh, with the empty bands raised by HSE06's shift. Tauc's line is fitted where α is 30,000 to 200,000 per cm, and no gap is given where it ends well below the cells' lowest transitions. The index is at 633 nm, from ε∞ in a finite field, with that spectrum's dispersion.", "check_against_measurements": {"summary": "Against measurements on dense films and bulk glasses of oxides and oxynitrides, this method's mean error, and its root-mean-square error in a change, were: density 1% low and 5% (45 cases); Young's modulus 18% low and 21% (29 cases); index 1% high and 3% (34 cases); dielectric constant κ 3% low and 37% (76 cases); Tauc gap 13% low and 23% (31 cases, and 1 with no value). Over amorphous materials of all sorts, they were 1% high and 2% for 50 bond lengths, and 1% high and 13% for 53 coordination numbers. No formation energy or thermal conductivity was compared.", "properties": {"density": {"bar": "met", "least_change_taken_as_resolved": "12%"}, "Young's modulus": {"bar": "missed, with an error in a change of 21% (23% among films), against a bar of 11% and 64% for predicting no change", "least_change_taken_as_resolved": "26%"}, "refractive index": {"bar": "missed, with an error in a change of 4.1% among films, against a bar of 3.5% and 19% for predicting no change", "least_change_taken_as_resolved": "7%"}, "dielectric constant κ": {"bar": "missed, with an error in a change of 37% (45% among films), against a bar of 15% and 90% for predicting no change", "least_change_taken_as_resolved": "57%"}, "Tauc gap": {"bar": "missed, with an error in a change of 23%, against a bar of 9% and 39% for predicting no change", "least_change_taken_as_resolved": "26%"}, "mean bond length": {"bar": "missed, with an error in a change of 2.7% among films, against a bar of 2% and 22% for predicting no change", "least_change_taken_as_resolved": "4%"}, "mean coordination number": {"bar": "missed, with an error in a change of 13% (15% among films), against a bar of 10% and 69% for predicting no change", "least_change_taken_as_resolved": "17%"}}}, "atoms_in_the_cell": {"Ba": 12, "O": 62, "Si": 18, "Ti": 7}, "density_g_per_cm3": 3.705, "youngs_modulus_gpa": 47.088, "mean_coordination": 5.216, "mean_bond_length_angstrom": 2.216, "formation_energy_ev_per_atom": -3.191, "bulk_modulus_gpa": 39.676, "shear_modulus_gpa": 18.08, "failures": [], "structure_from_the_learned_potential": {"cubic_cell_side_angstrom": 11.616, "positions_angstrom": {"Ba": [[4.109, 7.015, 5.322], [1.577, 7.474, 9.694], [2.922, 2.764, 3.88], [8.741, 3.397, 6.499], [7.553, 8.869, 2.798], [6.942, 1.35, 3.449], [4.353, 8.907, 0.266], [0.933, 9.333, 2.391], [8.31, 5.839, 11.092], [9.588, 8.025, 7.42], [10.719, 2.076, 2.86], [6.185, 1.246, 10.331]], "O": [[11.533, 3.49, 6.392], [5.827, 10.512, 1.987], [8.044, 3.255, 10.365], [10.675, 2.973, 9.826], [9.523, 1.158, 5.041], [11.393, 7.437, 3.889], [10.132, 5.946, 5.622], [1.056, 4.573, 9.046], [2.572, 7.072, 3.279], [5.508, 6.349, 0.769], [5.902, 2.109, 1.097], [4.767, 10.044, 4.306], [0.761, 4.393, 2.79], [5.769, 5.986, 9.839], [8.034, 11.041, 11.474], [11.392, 10.849, 5.355], [11.481, 10.888, 9.321], [0.975, 0.329, 3.255], [5.808, 11.28, 8.039], [9.376, 10.758, 7.011], [3.246, 2.585, 1.12], [8.945, 9.72, 9.5], [1.522, 0.877, 11.537], [1.691, 2.266, 7.96], [4.119, 9.495, 6.731], [4.891, 4.065, 11.294], [0.856, 3.405, 0.357], [4.363, 0.79, 3.269], [8.949, 0.021, 2.302], [3.23, 10.178, 2.101], [7.937, 6.733, 8.693], [6.231, 5.158, 7.379], [9.069, 8.308, 4.897], [3.718, 9.289, 9.409], [9.843, 4.495, 1.567], [1.441, 9.545, 11.359], [7.312, 4.974, 1.93], [10.298, 5.049, 8.191], [5.629, 7.718, 7.798], [3.403, 4.399, 8.189], [0.444, 6.995, 7.43], [8.018, 8.403, 0.152], [10.684, 10.811, 0.49], [4.31, 0.468, 6.069], [2.749, 2.787, 10.214], [2.335, 10.577, 5.138], [8.666, 3.662, 3.822], [3.348, 6.35, 10.928], [5.817, 6.685, 3.389], [10.949, 1.053, 7.251], [6.323, 9.594, 10.047], [6.832, 1.436, 6.115], [5.174, 2.199, 7.929], [1.416, 5.556, 5.284], [8.951, 1.064, 9.331], [9.057, 6.333, 3.221], [1.3, 1.393, 5.58], [9.57, 1.542, 0.207], [4.448, 3.978, 5.567], [10.977, 5.461, 10.8], [0.555, 6.558, 1.465], [4.83, 4.297, 2.315]], "Si": [[1.125, 11.58, 4.782], [4.776, 3.196, 1.061], [4.482, 10.868, 2.824], [10.207, 0.14, 6.02], [8.731, 4.81, 2.732], [7.801, 9.57, 10.711], [2.254, 3.493, 8.86], [3.909, 10.585, 5.584], [9.3, 2.307, 10.379], [9.912, 7.054, 4.419], [5.826, 5.626, 2.226], [9.275, 11.613, 0.759], [5.615, 0.897, 6.984], [4.751, 5.669, 11.055], [0.544, 2.104, 6.845], [11.082, 4.526, 9.483], [6.413, 6.443, 8.403], [2.048, 2.401, 0.013]], "Ti": [[1.128, 6.151, 3.489], [0.085, 5.506, 6.582], [5.095, 9.472, 8.411], [0.024, 4.942, 1.087], [9.794, 11.181, 8.764], [4.873, 3.891, 7.213], [0.579, 10.997, 11.03]]}}, "structure_relaxed_by_dft": {"cubic_cell_side_angstrom": 11.597, "positions_angstrom": {"Ba": [[4.044, 6.955, 5.363], [1.512, 7.448, 9.719], [2.871, 2.81, 3.891], [8.75, 3.408, 6.498], [7.446, 8.888, 2.859], [6.927, 1.367, 3.474], [4.317, 8.881, 0.261], [0.911, 9.367, 2.362], [8.258, 5.817, 11.124], [9.611, 7.953, 7.436], [10.681, 2.073, 2.832], [6.118, 1.224, 10.35]], "O": [[0.023, 3.49, 6.345], [5.799, 10.576, 1.888], [7.976, 3.242, 10.315], [10.613, 2.982, 9.784], [9.502, 1.133, 5.016], [11.399, 7.454, 3.842], [10.169, 5.956, 5.583], [1.083, 4.549, 9.124], [2.612, 7.067, 3.189], [5.463, 6.355, 0.813], [5.912, 2.136, 1.129], [4.821, 10.073, 4.232], [0.763, 4.408, 2.745], [5.743, 5.997, 9.862], [8.0, 11.013, 11.434], [11.411, 10.826, 5.366], [11.461, 10.854, 9.281], [0.977, 0.372, 3.264], [5.819, 11.232, 8.024], [9.372, 10.723, 6.996], [3.229, 2.588, 1.152], [8.93, 9.643, 9.503], [1.534, 0.873, 11.512], [1.683, 2.246, 8.012], [4.174, 9.439, 6.658], [4.872, 4.073, 11.319], [0.836, 3.393, 0.33], [4.334, 0.841, 3.25], [8.917, 0.013, 2.293], [3.211, 10.195, 2.078], [7.941, 6.681, 8.712], [6.236, 5.093, 7.422], [9.08, 8.324, 4.91], [3.696, 9.245, 9.347], [9.805, 4.503, 1.564], [1.434, 9.535, 11.335], [7.272, 4.988, 1.976], [10.356, 5.058, 8.12], [5.622, 7.657, 7.785], [3.4, 4.383, 8.155], [0.547, 6.959, 7.38], [7.987, 8.381, 0.202], [10.656, 10.818, 0.449], [4.316, 0.445, 6.052], [2.803, 2.777, 10.225], [2.369, 10.52, 5.076], [8.669, 3.677, 3.843], [3.306, 6.334, 10.935], [5.774, 6.687, 3.446], [10.934, 1.077, 7.218], [6.3, 9.523, 10.021], [6.801, 1.499, 6.153], [5.09, 2.147, 7.964], [1.471, 5.56, 5.19], [8.924, 1.03, 9.313], [9.038, 6.354, 3.221], [1.387, 1.345, 5.629], [9.509, 1.555, 0.2], [4.447, 3.969, 5.559], [10.919, 5.471, 10.763], [0.528, 6.571, 1.416], [4.794, 4.304, 2.358]], "Si": [[1.162, 11.551, 4.78], [4.76, 3.202, 1.103], [4.471, 10.912, 2.764], [10.205, 0.131, 6.007], [8.709, 4.827, 2.746], [7.769, 9.522, 10.709], [2.276, 3.482, 8.881], [3.944, 10.548, 5.528], [9.243, 2.299, 10.339], [9.922, 7.079, 4.396], [5.784, 5.638, 2.271], [9.232, 11.597, 0.743], [5.592, 0.885, 6.998], [4.721, 5.671, 11.071], [0.586, 2.086, 6.847], [11.067, 4.526, 9.454], [6.412, 6.397, 8.418], [2.052, 2.401, 0.024]], "Ti": [[1.154, 6.175, 3.403], [0.152, 5.497, 6.505], [5.095, 9.419, 8.377], [0.006, 4.941, 1.059], [9.753, 11.116, 8.762], [4.878, 3.838, 7.208], [0.577, 10.986, 10.982]]}}, "run_times": ["melt and quench on the learned potential PET-MAD-S 1.6 (with VASP's single points, to correct its pressure), 6 runs (99 to 101 atoms): 5,799 to 6,661 s each on 4 vCPUs (AMD EPYC, Intel Xeon).", "r²SCAN+rVV10 relaxation in VASP, 6 runs (99 to 101 atoms): 380 to 3,489 s each on 16 vCPUs (AMD EPYC, Intel Xeon).", "r²SCAN response to a field in VASP, 4 runs (99 to 101 atoms): 896 to 2,699 s each on 16 vCPUs (AMD EPYC, Intel Xeon).", "r²SCAN response to a field in VASP (again, by damped steps, as the Born charges had missed their sum rule) (99 atoms): 2,533 s on 16 vCPUs (AMD EPYC).", "r²SCAN+rVV10 force constants in VASP, 4 runs (99 to 101 atoms): 518 to 901 s each on 16 vCPUs (AMD EPYC, Intel Xeon).", "r²SCAN+rVV10 elastic constants in VASP, 6 runs (99 to 101 atoms): 1,002 to 1,809 s each on 16 vCPUs (AMD EPYC).", "HSE06 levels in VASP, 4 runs (99 to 101 atoms): 192 to 333 s each on 16 vCPUs (AMD EPYC, Intel Xeon).", "r²SCAN optical spectrum in VASP, 4 runs (99 to 101 atoms): 847 to 978 s each on 16 vCPUs (AMD EPYC, Intel Xeon)."]}